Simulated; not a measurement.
{"formula": "CsP4N7", "space_group": "Pnma", "property": "orbital make-up of the electronic states", "method": {"name": "r²SCAN, with Löwdin's projections of the states", "program": "our DFT code", "known_error": "In our tests on 61 crystals, our DFT code and VASP agreed within 0.05 eV on a centre and 1 point on a share nine times in ten, but another choice of orbitals often changes a share by 10 to 60% of itself, and typically moves a centre by 0.1 eV, or by 0.3 for an early metal's d and 0.7 for a metal's p."}, "notes": ["Our DFT code projects the states on free atoms' orbitals, made orthogonal by Löwdin's method, and our own script averages over energy, so counts and shares are approximate.", "A shell's centre is the mean energy of the middle 80% of its filled states, over all its element's atoms, and its marks are the means around their 10% and 90% points. Its count includes its share of the bonds, so a formally empty shell has one too.", "Energies are from the valence-band top, and states are counted down to −12 eV, or −17 for Cs 5p. A shell may have gaps between its marks, so its centre is a mean and needn't be a level. Weight in a distant band can pull a mark far out, and the centre too.", "The shares of the highest filled and the lowest empty state are means over any states that are degenerate with them. Those within 0.3 eV can differ, since a flatter band nearby can outweigh that state.", "The empty d shell of Cs isn't projected on, so the other atoms' shares take in part of that weight.", "These states are calculated without spin–orbit coupling, which would split Cs 5p.", "The remaining notes are on the crystal's structure and ground state.", "The gap in r²SCAN is typically 20 to 30% too narrow, by our tests."], "caution": "Some of these results are doubtful; see the notes after them.", "structure": {"cell": {"a": 10.003, "b": 12.46, "c": 4.727}, "sites": [["Cs", "4c", 0.144, 0.25, 0.2222], ["P", "8d", 0.0886, 0.6292, 0.2169], ["P", "8d", 0.1573, 0.5005, 0.7252], ["N", "4c", 0.3791, 0.25, 0.7954], ["N", "8d", 0.0577, 0.0958, 0.6806], ["N", "8d", 0.117, 0.605, 0.8908], ["N", "8d", 0.2019, 0.5456, 0.3915]], "relaxed_in": "r²SCAN", "starting_structure": "a calculated one from the Materials Project"}, "values": {"filled_shells": {"Cs 5p": {"electrons_per_atom": 6.0, "centre_eV": -6.52, "lower_mark_eV": -7.2, "upper_mark_eV": -4.3}, "P 3p": {"electrons_per_atom": 1.5, "centre_eV": -7.35, "lower_mark_eV": -10.2, "upper_mark_eV": -2.9}, "N 2p": {"electrons_per_atom": 4.3, "centre_eV": -3.91, "lower_mark_eV": -9.0, "upper_mark_eV": -0.9}}, "shares_within_0.3_eV_of_the_valence_band_top_percent": {"N 2p": 94, "P 3p": 1, "the rest": 5}, "shares_within_0.3_eV_of_the_conduction_band_bottom_percent": {"P 3p": 43, "N 2p": 12, "the rest": 44}, "shares_of_the_highest_filled_state_percent": {"N 2p": 95, "P 3p": 1, "the rest": 5}, "shares_of_the_lowest_empty_state_percent": {"P 3p": 43, "N 2p": 11, "the rest": 46}}, "ground_state": {"method": "r²SCAN", "program": "our DFT code", "energy_above_hull_meV_per_atom": 0, "magnetic_order": "none"}, "notes_on_the_results": {"notes": ["What a shell has below the lowest energy that is counted, as in the 2s bands of N, O and F, is left out, so its count can be short. That limit may run through a band here, so the marks and centres of P 3p may depend on it.", "The highest energy at which Cs 5p holds most of the states is −6.41 eV, with no empty range between that and the next filled states.", "The rest of the states lies in shells that aren't named, such as most elements' outer s, or in no orbital, as between the atoms. At the conduction-band bottom it is so large that the named shells are a poor description. Most metals' empty p shells aren't projected on, so their neighbours' counts and shares take in part of that weight.", "The remaining notes are on the crystal's structure and ground state.", "Learned potentials relaxed some other structures of this formula and put them higher, and DFT didn't calculate them, so one may still be lower."]}, "run_times": {"this_property": ["Our DFT code, r²SCAN single point with density of states (48 atoms, 54 k-points, 360-point k-mesh for the density of states): 2.4 min on 16 vCPUs (AMD EPYC)."]}}